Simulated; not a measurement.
{"formula": "BaCu2SnSe4", "space_group": "I222", "property": "band gap", "method": {"name": "HSE06, without phonons or spin–orbit coupling, but for the values that name the coupling", "program": "dft", "known_error": "In our tests on 80 compounds of Cu or Ag, HSE06 missed the measured gap by 0.35 eV on average, and was usually too narrow."}, "notes": ["The change that spin–orbit coupling makes to the gap is from HSE06 made self-consistent with it.", "Coordinates of k are in the reciprocal axes of the conventional cell."], "caution": "The crystal's structure or ground state is in some doubt; see the notes after the results.", "values": {"band_gap_eV": 1.33, "gap_type": "direct", "valence_top_at": "zone-boundary point k = (0, 0, 1)", "conduction_bottom_at": "zone-boundary point k = (0, 0, 1)", "least_direct_gap_eV": 1.33, "band_gap_with_spin_orbit_eV": 1.33, "least_direct_gap_with_spin_orbit_eV": 1.33}, "measured": ["Measured on BaCu2SnSe4 (Ama2): band gap 1.72 eV (powder).", "Measured on Cu2BaSnSe4 (orthorhombic, Ama2): band gap 1.72 eV.", "Measured on Cu2BaSnSe4 (Ama2): band gap 1.8 eV."], "structure": {"cell": {"a": 6.651, "b": 7.697, "c": 8.343}, "sites": [["Ba", "2a", 0, 0, 0], ["Cu", "4j", 0, 0.5, 0.1565], ["Sn", "2c", 0, 0, 0.5], ["Se", "8k", 0.2283, 0.1833, 0.3221]], "relaxed_in": "r²SCAN+rVV10", "starting_structure": "a calculated one from the Alexandria database"}, "ground_state": {"method": "r²SCAN+rVV10", "program": "dft", "energy_above_hull_meV_per_atom": 46, "band_gap_eV": 0.59, "band_gap_with_spin_orbit_eV": 0.59, "magnetic_order": "none"}, "notes_on_the_results": {"notes": ["The remaining notes are on the crystal's structure and ground state.", "Another structure of this formula, a measured one (COD 4000567) in space group Ama2, lies 42 meV per atom below the crystal."]}, "run_times": {"this_property": ["HSE06 single point with band energies, 2 runs (8 atoms): 13 s (3×3×3 k-mesh, bands at 1 k-point) and 29 s (4×4×4 k-mesh, bands at 2 k-points) on 16 vCPUs (AMD EPYC).", "HSE06+SOC single point with band energies (8 atoms, 3×3×3 k-mesh, bands at 1 k-point): 81 s on 16 vCPUs (AMD EPYC).", "Together these used 33 vCPU-minutes."]}}